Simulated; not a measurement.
{"formula": "La7YCo3", "space_group": "P3m1", "property": "plasma frequency and Fermi velocity", "method": {"name": "r²SCAN", "program": "The DFT code and BoltzTraP2 26.3.1", "known_error": "In our tests on 28 metals, its plasma frequencies missed the measured ones by 13% in the median and were mostly too high, most of all in the magnets Fe and FeSn, at 1.7 and 2.6 times the measured."}, "notes": ["BoltzTraP2 interpolated the bands from 1412 irreducible k-points. The sums over the Fermi surface are at 300 K, without spin–orbit coupling. The plasma frequency is Drude's, unscreened. All electrons are taken to have one mean free path λ, which isn't calculated. Correlations that make electrons heavier are left out.", "These are the figures of the magnetic order that is given, and can change much with that order.", "The remaining notes are on the crystal's structure and ground state.", "r²SCAN puts the magnetic metals Cr, Fe and Co too low in energy beside many of their compounds, so one that has been made can seem unstable, most of all where that element is among its competing phases."], "caution": "The crystal's structure or ground state is in some doubt; see the notes after the results.", "structure": {"cell": {"a": 7.878, "c": 6.506}, "sites": [["La", "1a", 0, 0, 0], ["La", "3d", 0.4973, 0.5027, 0.0183], ["La", "3d", 0.8333, 0.1667, 0.5419], ["Y", "1b", "1/3", "2/3", 0.5486], ["Co", "3d", 0.1678, 0.8322, 0.779]], "relaxed_in": "r²SCAN", "starting_structure": "a calculated one from the Alexandria database"}, "values": {"plasma_frequency_eV": 2.46, "rms_fermi_velocity_1e5_m_per_s": 2.51, "resistivity_times_mean_free_path_1e-16_ohm_m2": 22.7, "lowest_plasma_frequency_eV": 1.95, "highest_plasma_frequency_eV": 2.68, "resistivity_times_mean_free_path_along_best_axis_1e-16_ohm_m2": 19.3, "resistivity_times_mean_free_path_along_worst_axis_1e-16_ohm_m2": 34.6, "spin_polarisation_of_current_percent": -15}, "ground_state": {"method": "r²SCAN", "program": "dft", "energy_above_hull_meV_per_atom": 110, "magnetic_order": "ferromagnetic"}, "notes_on_the_results": {"notes": ["The plasma frequency is 2.68 eV in the ab plane and 1.95 along c, with a root mean square of 2.46.", "The resistivity times λ is 19.3 × 10⁻¹⁶ Ω m² in the ab plane and 34.6 along c, with a harmonic mean of 22.7.", "The mean plasma frequency is 1.61 eV for the majority spin and 1.86 eV for the minority spin, which add in squares. In these sums the two spins have 0.62 and 0.55 states per eV and atom, with root-mean-square velocities of 2.25 and 2.78 × 10⁵ m/s. With one relaxation time, the current's spin polarisation is 15%, in favour of the minority spin.", "The remaining notes are on the crystal's structure and ground state.", "DFT often gives a metal weak moments that the real one lacks, so this one's may not be real."]}, "run_times": {"this_property": ["r²SCAN single point with band energies, 11 runs (11 atoms, 384 k-points, spin-polarised): from 96 s (bands at 31 k-points) to 4.3 min (bands at 320 k-points) on 16 vCPUs, summing to 31 min.", "BoltzTraP2, band interpolation and Boltzmann transport, 5 runs (11 atoms): from 4 s (17 bands, 31 irreducible k-points) to 22 s (18 bands, 1,412 irreducible k-points) on 4 vCPUs (AMD EPYC), summing to 42 s.", "Together these used 8.3 vCPU-hours."]}}